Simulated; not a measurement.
{"formula": "BaAgSb", "space_group": "P6_3/mmc", "property": "quasiparticle band gap", "method": {"name": "G₀W₀ from HSE06 with the DFT code's correction for the incomplete basis, without phonons or spin–orbit coupling, but for the values that name the coupling", "program": "The DFT code, with the basis correction from", "known_error": "In our tests on 27 compounds of Ag, G₀W₀ from HSE06 with the basis correction and the self-energy's diagonal alone missed 14 measured band gaps by 0.3 eV on average (by 11% in the median) and by 0.8 at worst, and was too wide in 13 and too narrow in 1. It lay from 0.01 eV above to 1.25 eV above the 13 measured optical gaps, which excitons can lower, and differed from them by 20% in the median. Spin–orbit coupling was included in 1 of those tests."}, "notes": ["For the gap with spin–orbit coupling, each band edge is moved as the coupling moves it in r²SCAN."], "values": {"band_gap_eV": 0.75, "gap_type": "indirect", "valence_top_at": "Γ", "conduction_bottom_at": "M", "least_direct_gap_eV": 1.31, "least_direct_gap_at": "Γ", "numerical_error_eV": 0.25, "quasiparticle_weight_at_valence_top": 0.78, "quasiparticle_weight_at_conduction_bottom": 0.78, "gap_between_the_same_states_in_HSE06_eV": 0.51, "gap_between_the_same_states_with_bare_exchange_eV": null, "band_gap_with_spin_orbit_eV": 0.6, "least_direct_gap_with_spin_orbit_eV": 1.17}, "structure": {"cell": {"a": 4.843, "c": 9.202}, "sites": [["Ba", "2a", 0, 0, 0], ["Ag", "2c", "1/3", "2/3", 0.25], ["Sb", "2d", "1/3", "2/3", 0.75]], "relaxed_in": "r²SCAN+rVV10", "starting_structure": "a calculated one from the Materials Project"}, "ground_state": {"method": "r²SCAN+rVV10", "program": "dft", "energy_above_hull_meV_per_atom": 0, "band_gap_eV": 0.26, "band_gap_with_spin_orbit_eV": 0.1, "magnetic_order": "none"}, "notes_on_the_results": {"notes": ["On 75 k-points, with the screening and the empty bands cut off at 100 eV, G₀W₀'s gap is an unconverged 0.56 eV between the final edge states. Extrapolating the mesh, from 48 and 75 points, changes that by +0.01 eV. The DFT code's own correction for the incomplete basis, taken from two further runs on that finer mesh, one without it and one with it and with the program's own choice of bands and screening cutoff, changes it by +0.17 eV. An edge lies between the mesh's points, where the correction is interpolated. The numerical error is about ±0.25 eV, mostly from the basis. The basis's share of that error isn't measured for this crystal, but is taken as 40% of the correction, and at least 0.25 eV.", "An edge lies at a k-point that only the coarser mesh has, so the gap with bare exchange isn't given.", "The compact d levels of Ag converge very slowly with the basis in GW, so where they form a band edge, the gap rests on the DFT code's correction for that basis, and may be off by a few tenths of an eV.", "As is usual, this G₀W₀ takes only the self-energy's diagonal, and linearises the quasiparticle equation. The weights Z are from the runs without the basis correction.", "The DFT code gives the quasiparticle levels and their correction for the basis, and our own scripts extrapolate them in k-points and interpolate them onto a denser mesh of k-points."]}, "run_times": {"this_property": ["G₀W₀@HSE06 quasiparticle energies with their ground state (6 atoms, 48 k-points, 468 bands, 100 eV screening cutoff): 76 s on 4 vCPUs (AMD EPYC).", "G₀W₀@HSE06 quasiparticle energies with their ground state (6 atoms, 75 k-points, 468 bands, 100 eV screening cutoff): 24 s on 16 vCPUs (AMD EPYC).", "r²SCAN+rVV10 single point with band energies (6 atoms, 196 k-points, bands at 14 k-points): 10 s on 4 vCPUs (AMD EPYC).", "G₀W₀@HSE06 quasiparticle energies without the basis correction, with their ground state (6 atoms, 75 k-points, 468 bands, 100 eV screening cutoff): 4.2 min on 4 vCPUs (Intel Xeon).", "G₀W₀@HSE06 quasiparticle energies with the basis correction, with their ground state (6 atoms, 75 k-points, 288 bands, 100 eV screening cutoff): 3.6 min on 4 vCPUs (Intel Xeon).", "r²SCAN single point, 2 runs (6 atoms): 6 s (75 k-points) and 8 s (256 k-points) on 4 vCPUs (AMD EPYC).", "r²SCAN single point with band energies, 3 runs (6 atoms, 196 k-points): from 7 s (bands at 18 k-points) to 11 s (bands at 84 k-points) on 4 vCPUs (AMD EPYC), summing to 25 s.", "r²SCAN+SOC single point with band energies (6 atoms, 108 k-points, with a search for the band edges over many further k-points): 9 s on 16 vCPUs (AMD EPYC).", "Together these used 48 vCPU-minutes."]}}